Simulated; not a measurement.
{"formula": "Ca4Pd3", "space_group": "R-3m", "property": "plasma frequency and Fermi velocity", "method": {"name": "r²SCAN", "program": "The DFT code and BoltzTraP2 26.3.1", "known_error": "In our tests on 28 metals, its plasma frequencies missed the measured ones by 13% in the median and were mostly too high, most of all in the magnets Fe and FeSn, at 1.7 and 2.6 times the measured."}, "notes": ["BoltzTraP2 interpolated the bands from 396 irreducible k-points. The sums over the Fermi surface are at 300 K, without spin–orbit coupling. The plasma frequency is Drude's, unscreened. All electrons are taken to have one mean free path λ, which isn't calculated. Correlations that make electrons heavier are left out."], "caution": "The crystal's structure or ground state is in some doubt; see the notes after the results.", "structure": {"cell": {"a": 4.961, "c": 24.299}, "sites": [["Ca", "6c", 0, 0, 0.1246], ["Ca", "6c", 0, 0, 0.3749], ["Pd", "3a", 0, 0, 0], ["Pd", "6c", 0, 0, 0.252]], "relaxed_in": "r²SCAN", "starting_structure": "a calculated one from the Alexandria database"}, "values": {"plasma_frequency_eV": 3.23, "rms_fermi_velocity_1e5_m_per_s": 4.81, "resistivity_times_mean_free_path_1e-16_ohm_m2": 23.4, "lowest_plasma_frequency_eV": 3.18, "highest_plasma_frequency_eV": 3.25, "resistivity_times_mean_free_path_along_best_axis_1e-16_ohm_m2": 23.2, "resistivity_times_mean_free_path_along_worst_axis_1e-16_ohm_m2": 23.8}, "ground_state": {"method": "r²SCAN", "program": "dft", "energy_above_hull_meV_per_atom": 34, "magnetic_order": "none"}, "notes_on_the_results": {"notes": ["The plasma frequency is 3.25 eV in the ab plane and 3.18 along c, with a root mean square of 3.23. On their own k-mesh, these sums have 0.42 states per eV and atom at the Fermi level.", "The resistivity times λ is 23.2 × 10⁻¹⁶ Ω m² in the ab plane and 23.8 along c, with a harmonic mean of 23.4.", "The remaining notes are on the crystal's structure and ground state.", "Another structure of this formula, one built by analogy with a form of Ca₄Rh₃, in space group C2/c, lies 29 meV per atom below the crystal."]}, "run_times": {"this_property": ["r²SCAN single point with band energies, 2 runs (7 atoms, 256 k-points): 16 s (bands at 132 k-points) and 18 s (bands at 58 k-points) on 4 vCPUs (AMD EPYC).", "r²SCAN single point with band energies, 3 runs (7 atoms, 256 k-points): from 7 s (bands at 396 k-points) to 13 s (bands at 320 k-points) on 16 vCPUs, summing to 28 s.", "BoltzTraP2, band interpolation and Boltzmann transport, 3 runs (7 atoms): from 3 s (4 bands, 132 irreducible k-points) to 4 s (4 bands, 396 irreducible k-points) on 4 vCPUs (Intel Xeon), summing to 11 s.", "Together these used 10 vCPU-minutes."]}}